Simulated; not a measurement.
{"formula": "C12H8BrFO", "space_group": "Cc", "property": "Bader charges", "method": {"name": "r²SCAN+rVV10, with Bader's analysis of the density", "program": "our DFT code", "known_error": "In our tests on over 100 crystals, our DFT code's and VASP's mean charges of an element differed by 0.01 e in the median, and by about 0.3 e at most, in perchlorates, where our DFT code's match a calculation with all the electrons."}, "notes": ["Sites are numbered by element in the order of the structure's list, and are given only where an element's atoms differ by 0.05 e or more.", "A Bader charge is not an oxidation state: in a salt it's usually smaller, and in an alloy it also counts how the atoms share the space.", "Our own script averages the atoms' charges, and gives any maximum of the density on a bond between two like atoms of a non-metal or metalloid to those atoms.", "The remaining notes are on the crystal's structure and ground state.", "In a crystal of molecules, the gap in r²SCAN+rVV10 was typically 35 to 45% narrower than by G₀W₀ in our tests."], "structure": {"cell": {"a": 5.87, "b": 22.965, "c": 7.314, "beta": 93.66}, "sites": [["C", "4a", 0, 0.0074, 0], ["C", "4a", 0.0138, 0.2987, 0.6712], ["C", "4a", 0.0404, 0.3025, -0.0029], ["C", "4a", 0.1344, 0.1183, 0.8944], ["C", "4a", 0.2056, 0.0159, 0.92], ["C", "4a", 0.2142, 0.331, 0.6698], ["C", "4a", 0.242, 0.3337, 0.9988], ["C", "4a", 0.2739, 0.0707, 0.865], ["C", "4a", 0.3309, 0.348, 0.8327], ["C", "4a", 0.3621, 0.445, 0.5304], ["C", "4a", 0.4319, 0.3898, 0.4793], ["C", "4a", 0.4247, 0.2158, 0.3366], ["H", "4a", 0.1825, 0.1615, 0.8521], ["H", "4a", 0.2022, 0.4508, 0.5944], ["H", "4a", 0.2686, 0.2406, 0.3412], ["H", "4a", 0.3281, 0.3465, 0.128], ["H", "4a", 0.4333, 0.0766, 0.8006], ["H", "4a", 0.4298, 0.2152, 0.0426], ["H", "4a", 0.4474, 0.4643, 0.0396], ["H", "4a", 0.4899, 0.3719, 0.8307], ["O", "4a", 0.2958, 0.3416, 0.5006], ["Br", "4a", 0.3976, 0.0493, 0.3879], ["F", "4a", 0.4525, 0.2104, 0.6593]], "relaxed_in": "r²SCAN+rVV10", "starting_structure": "a measured one from the Crystallography Open Database"}, "values": {"mean_charges_e": {"C": 0.11, "H": 0.09, "O": -1.19, "Br": -0.1, "F": -0.7}, "charges_of_unlike_sites_e": {"C1": 0.02, "C2": 0.01, "C3": 0.45, "C4": -0.01, "C5": -0.11, "C6": 0.47, "C7": 0.0, "C8": 0.02, "C9": -0.01, "C10": -0.01, "C11": 0.46, "C12": 0.01}, "mean_basin_volumes_Å3": {"C": 10.6, "H": 6.5, "O": 14.1, "Br": 34.3, "F": 16.2}}, "ground_state": {"method": "r²SCAN+rVV10", "program": "our DFT code", "energy_above_hull_meV_per_atom": 252, "magnetic_order": "none"}, "run_times": {"this_property": ["Our DFT code, r²SCAN+rVV10 single point with Bader charges (46 atoms, 80 k-points): 33 s on 16 vCPUs (AMD EPYC)."]}}